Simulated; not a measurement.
{"formula": "Y2FeB", "space_group": "R3m", "property": "Bader charges", "method": {"name": "r²SCAN+rVV10, with Bader's analysis of the density", "program": "our DFT code", "known_error": "In our tests on over 100 crystals, our DFT code's and VASP's mean charges of an element differed by 0.01 e in the median, and by about 0.3 e at most, in perchlorates, where our DFT code's match a calculation with all the electrons."}, "notes": ["Sites are numbered by element in the order of the structure's list, and are given only where an element's atoms differ by 0.05 e or more.", "A Bader charge is not an oxidation state: in a salt it's usually smaller, and in an alloy it also counts how the atoms share the space.", "Our own script averages the atoms' charges, and gives any maximum of the density on a bond between two like atoms of a non-metal or metalloid to those atoms.", "Electrons between the atoms, as in an electride, count as an atom's unless the density has a maximum there.", "The remaining notes are on the crystal's structure and ground state.", "r²SCAN puts the magnetic metals Cr, Fe and Co too low in energy beside many of their compounds, so one that has been made can seem unstable, most of all where that element is among its competing phases.", "r²SCAN+rVV10 can give a metal moments that are too large, or that the real one lacks, and can choose the wrong order."], "values": {"mean_charges_e": {"Y": 1.07, "Fe": -0.87, "B": -1.27}, "charges_of_unlike_sites_e": {"Y1": 0.99, "Y2": 1.15}, "mean_basin_volumes_Å3": {"Y": 23.9, "Fe": 18.8, "B": 14.6}}, "structure": {"cell": {"a": 3.645, "c": 21.155}, "sites": [["Y", "3a", 0, 0, 0], ["Y", "3a", 0, 0, 0.1751], ["Fe", "3a", 0, 0, 0.4199], ["B", "3a", 0, 0, 0.7554]], "relaxed_in": "r²SCAN+rVV10", "starting_structure": "a calculated one from the Alexandria database"}, "ground_state": {"method": "r²SCAN+rVV10", "program": "our DFT code", "energy_above_hull_meV_per_atom": 126, "magnetic_order": "ferromagnetic"}, "run_times": {"this_property": ["Our DFT code, r²SCAN+rVV10 single point with Bader charges (4 atoms, 3,136 k-points, spin-polarised): 54 s on 16 vCPUs (AMD EPYC)."]}}